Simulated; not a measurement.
{"formula": "AgInO(SeO4)", "space_group": "C2/c", "property": "Seebeck coefficient against doping and temperature", "of": {"carriers": "electrons"}, "method": {"name": "Boltzmann equation at a constant relaxation time, on HSE06's bands with spin–orbit coupling, as our own script fitted them to its levels and r²SCAN's", "program": "The DFT code and BoltzTraP2 26.3.1", "known_error": "In our only tests with gaps over 1 eV in r²SCAN, on three oxides and TiCoSb, whose gaps reach 2.2 eV, it fell short of all 14 measured coefficients, typically by a third."}, "notes": ["BoltzTraP2 interpolated the bands from 154 k-points that symmetry leaves distinct, and misses further points near the edges by about 1 meV.", "Each mass is that of one parabolic band with as many electrons and the same conductivity or Seebeck coefficient.", "The values without an axis are for grains of all orientations side by side. In so low a symmetry the axes are the conductivity's principal ones, which are found anew at each doping and temperature.", "While one sign of carrier conducts, the coefficient depends on how the relaxation time changes with energy, and not on its length. The second set of values has scattering in proportion to the density of states, which in doped crystals missed measurements by more, nearly always falling short, and sometimes had the wrong sign.", "The highest power factor is sought among the dopings of 10¹⁷ to 10²¹ per cm³ that give the coefficient the carriers' own sign, and leave the Fermi level within 0.5 eV of the gap.", "Doping only moves the Fermi level in the static crystal's bands, which is crude at 10²¹ per cm³. Phonon drag and polarons are left out, and whether the crystal can be so doped or so heated isn't calculated.", "The remaining notes are on the crystal's structure and ground state.", "r²SCAN puts Cu's and Ag's filled d levels too high, so such a compound's gap is typically 0.8 to 1.5 eV too narrow, and can close."], "caution": "Some of these results are doubtful; see the notes after them.", "structure": {"cell": {"a": 7.292, "b": 9.23, "c": 7.339, "beta": 114.29}, "sites": [["Ag", "4e", 0, 0.3261, 0.25], ["In", "4a", 0, 0, 0], ["Se", "4e", 0, 0.6719, 0.25], ["O", "4e", 0, 0.0844, 0.25], ["O", "8f", 0.1031, 0.2256, 0.6331], ["O", "8f", 0.1683, 0.436, 0.9147]], "relaxed_in": "r²SCAN", "starting_structure": "a calculated one from the Alexandria database"}, "values": {"net_doping_per_cm3": [1e+18, 1e+19, 1e+20, 1e+21], "seebeck_coefficient_microvolt_per_K": {"300 K": [-358, -172, -49, null], "600 K": [-448, -254, -94, null], "900 K": [-501, -306, -130, null]}, "seebeck_coefficient_with_scattering_by_density_of_states_microvolt_per_K": {"300 K": [-310, -133, -30, null], "600 K": [-400, -209, -61, null], "900 K": [-452, -257, -90, null]}, "seebeck_coefficient_by_axis_microvolt_per_K": {"best conducting": {"300 K": [-358, -172, -49, null], "600 K": [-447, -254, -93, null], "900 K": [-501, -305, -130, null]}, "second": {"300 K": [-358, -173, -49, null], "600 K": [-448, -255, -94, null], "900 K": [-502, -306, -130, null]}, "third": {"300 K": [-359, -173, -49, null], "600 K": [-448, -255, -94, null], "900 K": [-502, -306, -131, null]}}, "conductivity_over_relaxation_time_1e18_per_ohm_m_s": {"300 K": [0.08, 0.79, 7.5, null], "600 K": [0.078, 0.78, 7.4, null], "900 K": [0.076, 0.76, 7.3, null]}, "conductivity_over_relaxation_time_by_axis_1e18_per_ohm_m_s": {"best conducting": {"300 K": [0.088, 0.87, 8.1, null], "600 K": [0.085, 0.84, 8.0, null], "900 K": [0.082, 0.82, 7.8, null]}, "second": {"300 K": [0.086, 0.85, 8.1, null], "600 K": [0.084, 0.83, 7.9, null], "900 K": [0.081, 0.81, 7.8, null]}, "third": {"300 K": [0.067, 0.67, 6.3, null], "600 K": [0.066, 0.65, 6.2, null], "900 K": [0.064, 0.64, 6.1, null]}}, "fermi_level_above_the_conduction_band_bottom_eV": {"300 K": [-0.04, 0.03, 0.22, null], "600 K": [-0.14, -0.01, 0.21, null], "900 K": [-0.26, -0.07, 0.19, null]}, "conductivity_mass_in_electron_masses": {"300 K": [0.35, 0.35, 0.38, null], "600 K": [0.36, 0.36, 0.38, null], "900 K": [0.37, 0.37, 0.39, null]}, "seebeck_mass_in_electron_masses": {"300 K": [0.35, 0.35, 0.36, null], "600 K": [0.35, 0.35, 0.36, null], "900 K": [0.35, 0.35, 0.36, null]}, "highest_power_factor_over_relaxation_time_1e10_W_per_m_K2_s": {"300 K": 2.5, "600 K": 6.8, "900 K": 12}, "doping_at_that_power_factor_per_cm3": {"300 K": 2e+19, "600 K": 5e+19, "900 K": 9e+19}, "seebeck_coefficient_at_that_power_factor_microvolt_per_K": {"300 K": -130, "600 K": -132, "900 K": -135}, "gap_of_these_bands_eV": 2.26}, "ground_state": {"method": "r²SCAN", "program": "dft", "energy_above_hull_meV_per_atom": 47, "magnetic_order": "none"}, "notes_on_the_results": {"notes": ["The bands are r²SCAN's, corrected by a fit to HSE06's own levels at 40 k-points. Near the edges the fit misses a point that is left out of it by about 2 meV, on average.", "The bands have a gap of 2.26 eV, against a gap of 1.07 eV in r²SCAN with spin–orbit coupling.", "Within 0.3 eV of their bottom, the conduction bands have minima at Γ (one valley).", "A null Seebeck coefficient at one doping is where the Fermi level would lie over 0.5 eV beyond the gap, which wasn't calculated."]}, "run_times": {"this_property": ["r²SCAN+SOC single point with band energies, 5 runs (16 atoms, 45 k-points): from 13 s (bands at 10 k-points) to 41 s (bands at 82 k-points) on 16 vCPUs (Intel Xeon), summing to 2.0 min.", "Gaussian-process model of a hybrid's correction to the bands, 3 runs: 2 s each on 4 vCPUs, summing to 6 s.", "HSE06+SOC single point with band energies, 3 runs (16 atoms, 3×3×3 k-mesh, light settings): from 91 s (bands at 9 k-points) to 1.8 min (bands at 12 k-points) on 32 vCPUs (Intel Xeon), summing to 4.9 min.", "BoltzTraP2, band interpolation and Boltzmann transport (16 atoms, 8 bands, 154 irreducible k-points): 4 s on 4 vCPUs (AMD EPYC).", "BoltzTraP2, band interpolation and search for valleys (16 atoms, 8 bands, 154 irreducible k-points): 5 s on 4 vCPUs (Intel Xeon).", "Together these used 3.2 vCPU-hours."]}}